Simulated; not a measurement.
{"formula": "Ba2ZrO4", "space_group": "I4/mmm", "property": "core-level shift in X-ray photoemission", "of": {"line": "O 1s", "reference": "IrO₂, in space group 136"}, "method": {"name": "r²SCAN without spin–orbit coupling, with a core electron taken out of one atom in a supercell of 56 atoms, and the valence electrons relaxed (ΔSCF). Our own script subtracts the reference crystal's result", "program": "VASP 6.6.1, with our DFT code and pydefect 0.10.1 for a charged supercell's images", "known_error": "In our tests on 16 lines of oxides with a gap, 11 shifts were 0.4 to 1.5 eV above the measured ones, by 1.1 on average, and the others, which were Ti's and those of the narrow-gap Bi₂O₂Se, were up to 0.8 below them."}, "notes": ["The hole leaves the supercell charged. The screening part includes a correction of +0.46 eV for its periodic images, with the electrons' permittivity of 4.1 to 4.2 that our DFT code gives in r²SCAN.", "Counted from the valence band's top, as the known error's measurements of such crystals are too, a shift tells as much of that top as of the atom's charge. Counted from the Fermi level, as most spectra are, the line would lie higher by up to that top's real distance from the conduction band. The top is r²SCAN's, whose error differs between kinds of state, so a small shift between two crystals with unlike tops may be the functional's.", "The sites of O are numbered as the structure lists them, and a value without a site is the mean over its atoms.", "A positive shift is a higher binding energy than the reference's. The initial-state part is from the level's depth in the ground state, and the screening part is positive where the hole is screened less well than in the reference. Satellites, vibrations and surfaces are left out.", "The level's depth is from the crystal's own cell, and the screening part from two runs of the supercell with the same settings, with the hole and without. There the hole's atom is a species of its own, and the others may have softer PAW files.", "The reference was calculated at its measured structure.", "The remaining notes are on the crystal's structure and ground state.", "The gap in r²SCAN is typically 20 to 30% too narrow, by our tests."], "values": {"binding_energy_from_the_valence_band_top_eV": 527.5, "binding_energy_shift_eV": -2.5, "initial_state_part_eV": -3.88, "screening_part_eV": 1.38, "binding_energy_from_the_valence_band_top_by_site_eV": {"O1": 527.89, "O2": 527.12}, "binding_energy_shift_by_site_eV": {"O1": -2.11, "O2": -2.88}, "initial_state_part_by_site_eV": {"O1": -3.64, "O2": -4.12}, "screening_part_by_site_eV": {"O1": 1.53, "O2": 1.24}, "counted_from": "the valence band's top", "reference_counted_from": "the Fermi level"}, "structure": {"cell": {"a": 4.196, "c": 13.474}, "sites": [["Ba", "4e", 0, 0, 0.3527], ["Zr", "2a", 0, 0, 0], ["O", "4c", 0, 0.5, 0], ["O", "4e", 0, 0, 0.1572]], "relaxed_in": "r²SCAN", "starting_structure": "a calculated one from the Materials Project"}, "ground_state": {"method": "r²SCAN", "program": "our DFT code", "energy_above_hull_meV_per_atom": 0, "magnetic_order": "none"}, "run_times": {"this_property": ["Our DFT code, r²SCAN DFPT permittivity and Born charges with their ground state (7 atoms, 72 k-points, 72-point k-mesh for the density and further k-points of its own for the field's response): 15 s on 4 vCPUs (AMD EPYC).", "pydefect, image-charge correction: 2 s on 4 vCPUs (AMD EPYC).", "Its runs, timed or not, include those on its reference."]}}